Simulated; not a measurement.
{"reaction": "[Ce(H₂O)₈]³⁺ + Cl⁻ ⇌ [CeCl(H₂O)₇]²⁺ + H₂O", "what": "Binding of Cl⁻, to give Ce(III) with 1 × chloride, at a net charge of +2", "ligand": {"name": "chloride", "as_a_neutral_molecule": "HCl", "SMILES_without_its_movable_protons,_and_with_its_donors_numbered": "[Cl-:1]"}, "about": "An equilibrium in water at 25 °C and infinite dilution, of the sort that decides what wet etches, cleans and polishes dissolve and keep in solution. A complex here has one central atom, and is given in its lowest form found, with whatever number of bound waters that has. Ions and ligands are crossed to fill series, so many of these species would really precipitate, polymerise or react further, or form too slowly to be seen, and none of that is considered.", "series": ["Binding of Cl⁻, to give M(III) with 1 × chloride, at a net charge of +2", "Binding of L, with a charge of −1, to give Ce(III) with 1 × L, at a net charge of +2", "Binding of Cl⁻, to give Ce(III) with n × chloride, at a net charge of +3 − n"], "method": {"solvent": "There are two models of the water, both inside a continuum. The fuller one gives each solute 12 explicit outer waters, beyond any that are bound to its centre. The other has no outer waters. The continuum has no hydrogen bonds, and hydrates small or highly charged ions too weakly, so without outer waters a reaction that neutralises charge is often too favourable by many powers of ten.", "structures": "The learned potential OrbMol-v2, with a cheap continuum and corrections from DFT, searched the number of bound waters, the donors, the protons' places, the shape and the conformation. The lowest forms were then relaxed in B3LYP-D4 by PySCF, in C-PCM water with SMD's radii, with def2-SVP on H to F, def2-TZVP on heavier atoms (less the main groups' f functions), and diffuse functions on N, chalcogens and halogens. They were ranked by their free energy in ωB97M-V, the main method, less 8 kJ/mol for each bound water, which is our estimate of its gain from outer waters. The lowest was given outer waters, as were any close second and any likely form with one or two more bound waters, which may last only among outer ones. The lowest of those was then taken, by that method and the potential's vibrations, or by DFT's own where those were in doubt. It's used in every method. The model with no outer waters uses the form from which that cluster was begun, which needn't be its own lowest. Except under its clusters, a species is described below as it is with no outer waters.", "outer_waters": "The learned potential searched about 250 arrangements of the outer waters on that form, and B3LYP-D4 relaxed the whole of the likeliest cluster in which the solute keeps its protons and ligands. Its vibrations are from one-sided differences of DFT's forces, less the potential's estimate of their anharmonic error. A solute X has the chemical potential of X(H₂O)₁₂, less that of (H₂O)₁₂ at a twelfth of the liquid's concentration. One minimum so stands for the liquid's many arrangements. Bound waters may come off as it relaxes, which leaves more than 12 outer ones, and those further ones are subtracted at water's own chemical potential. The solute's conformation isn't searched again among the waters, so it may keep an inner hydrogen bond that they would really open. A free ligand, or an ion with only water's ligands, usually has the mean of two or three independent searches. Any CCSD(T) value with outer waters is ωB97M-V's, plus what CCSD(T) changes in the reaction without them, in which each proton is for this counted as H₃O⁺ less H₂O. There is none if a species has another form among the waters.", "free_energies": "All methods share the terms for nuclear motion: a rigid rotor with B3LYP-D4's unscaled harmonic vibrations, from differences of its forces, with Grimme's free-rotor entropy for modes under about 100 cm⁻¹. Small imaginary wavenumbers, which waters' nearly free turns often give, count as real. The terms include the spin's multiplicity and the symmetry number, which for a complex and its clusters is that of its donors on the nearest ideal polyhedron, halved if it's chiral and its ligand isn't. A linear complex has the whole molecule's, if that is larger. Other forms, conformers and orbital degeneracy aren't counted. Solutes are at 1 mol/L, and water is the pure liquid.", "stand_ins": "So it searched again, with a closed-shell element standing in for the centre, for the forms and outer waters of [Ce(H₂O)₈]³⁺, and for the forms and outer waters of [CeCl(H₂O)₇]²⁺. DFT relaxed both results with the real element, and the second was taken if it was clearly lower or a new form.", "energies": "Final energies are single points by PySCF, in the def2-TZVPD basis with density fitting, in SMD's continuum of water at 25 °C, with SMD18's radii for Br and I and at least 2 Å for each metal. Elements past Kr have def2's scalar-relativistic core potentials, and there is no other relativity, no spin–orbit coupling and no counterpoise correction. The second continuum is C-PCM, with 1.2 times the van der Waals radii (1.32 Å for H, and at least 2.4 Å for metals) and no surface tensions. The values in a vacuum are on the same structures. There most ions with two or more negative charges don't bind their last electrons, which only the basis holds in. Ce has def2-TZVP, with no diffuse functions. Open shells are unrestricted. Several fillings of the centre's open shell were tried where its levels lie close. ", "water": "With outer waters, a water molecule's chemical potential is the step from (H₂O)₁₂ to (H₂O)₁₃, by the means of about 16 searches of each. Without them, it's that of one molecule in the continuum, at 55.34 mol/L.", "properties": "Charges, spins and Wiberg's bond orders are of ωB97M-V's orbitals in SMD, in intrinsic atomic orbitals that are built on the free atoms' Hartree–Fock orbitals. The frontier levels are that calculation's too, where the lowest empty one is often a diffuse state, and the dipole is about the centre of mass.", "tests": "Of 464 species that were searched again with twice the starts, 13 came out over 14 kJ/mol lower with outer waters, which is 2.5 powers of ten in a constant, and 13 as much higher. The largest fall was 25 kJ/mol. Of 925 searches of outer waters on ions that had several, 1 ended over 25 kJ/mol above their middle one, or the lower of two. Such a stray is left out, but wouldn't be noticed in a complex with a ligand, which nearly always has only one. In 189 reactions with no outer waters, ωB97M-V/def2-QZVPPD was 2.9 kJ/mol from the main method on average (4.2% of their free energies' mean size). In 189 reactions with no outer waters, ωB97M-V by Psi4 was 0.9 kJ/mol from the main method on average (1.3% of their free energies' mean size).", "runs": "The runs below include those on rival forms, whose warnings needn't apply to the forms that are used."}, "results": [{"model": "with 12 outer waters", "equation": "[Ce(H₂O)₈]³⁺ + Cl⁻ ⇌ [CeCl(H₂O)₇]²⁺ + H₂O", "known_error": "Against 553 binding constants that were measured, or follow from measured constants, ωB97M-V's values with 12 outer waters were 2.5 powers of ten off on average (50% of their mean size), with a mean error of +1.8. The other methods' average misses were: PBE0-D3(BJ) 3.3, r²SCAN-D4 2.9, CCSD(T) 2.5 (on 131). Between like-charged cases that differ only in the ion or the ligand, the 2741 changes were off by 67% of their measured mean size, and 92% of the 1754 of a power of ten or more had the right sign. Within one oxidation state, the 2708 changes were off by 67% of their measured mean size, and 92% of the 1736 of a power of ten or more had the right sign. The check of ωB97M-V, whose marks were 2 powers of ten, 50% and 85%, was missed. For the 270 with a ligand that we class, like this one, as binding by one donor, the mean error was +0.3, with a standard deviation of 1.9. For the 51 with this case's charges, the mean error was +0.3, with a standard deviation of 2.1. For the 12 with this ion, the mean error was +1.8, with a standard deviation of 2.0. For the 39 with this ligand, the mean error was −1.0, with a standard deviation of 2.0.", "scatter": "Independent searches of one solute's outer waters scatter by about 6 kJ/mol, which here is a standard deviation of about 1.4 in the value.", "log₁₀ K of binding": {"ωB97M-V": -1.5, "PBE0-D3(BJ)": -2.3, "r²SCAN-D4": -2.3}, "agreement": "The 3 methods agree in sign, and span 0.8, or 53% of ωB97M-V's value. They share the structures and the model of the water, whose errors aren't in that spread."}, {"model": "with no outer waters", "equation": "[Ce(H₂O)₈]³⁺ + Cl⁻ ⇌ [CeCl(H₂O)₇]²⁺ + H₂O", "known_error": "Against 553 binding constants that were measured, or follow from measured constants, ωB97M-V's values with no outer waters were 9.3 powers of ten off on average (185% of their mean size), with a mean error of +9.3. The other methods' average misses were: PBE0-D3(BJ) 10.0, r²SCAN-D4 10.1, LC-ωPBE-D3(BJ) 10.4, CCSD(T) 9.1 (on 188). Between like-charged cases that differ only in the ion or the ligand, the 2741 changes were off by 121% of their measured mean size, and 93% of the 1754 of a power of ten or more had the right sign. Within one oxidation state, the 2708 changes were off by 120% of their measured mean size, and 93% of the 1736 of a power of ten or more had the right sign. The check of ωB97M-V, whose marks were 2 powers of ten, 50% and 85%, was missed. For the 270 with a ligand that we class, like this one, as binding by one donor, the mean error was +6.9, with a standard deviation of 5.1. For the 51 with this case's charges, the mean error was +10.5, with a standard deviation of 5.4. For the 12 with this ion, the mean error was +8.8, with a standard deviation of 4.4. For the 39 with this ligand, the mean error was +8.3, with a standard deviation of 4.2.", "log₁₀ K of binding": {"ωB97M-V": 5.7, "PBE0-D3(BJ)": 6.2, "r²SCAN-D4": 6.7, "LC-ωPBE-D3(BJ)": 6.0}, "agreement": "The 4 methods agree in sign, and span 1.0, or 18% of ωB97M-V's value. They share the structures and the model of the water, whose errors aren't in that spread.", "in_another_continuum": {"ωB97M-V in C-PCM": 8.3}}], "free_energy's_parts_kJ_per_mol": {"ωB97M-V energy in a vacuum": -1093.7, "ωB97M-V SMD solvation": 1063.6, "B3LYP-D4 nuclear motion, with spin and symmetry": -2.7, "total with no outer waters": -32.7, "ωB97M-V change to the model with outer waters": 41.3, "total with 12 outer waters": 8.6}, "species": [{"species": "[Ce(H₂O)₈]³⁺", "spin": "doublet", "spins_tried": ["doublet"], "ωB97M-V_⟨S²⟩": 0.75, "coordination_number": 8, "shape": "square antiprismatic", "bonds_to_the_centre": [{"donor": "H₂O", "B3LYP-D4_lengths_Å": [2.553, 2.557, 2.558, 2.562, 2.57, 2.571, 2.587, 2.587], "ωB97M-V_bond_orders": [0.32, 0.32, 0.32, 0.32, 0.31, 0.31, 0.3, 0.3]}], "ωB97M-V_charges_e": {"Ce": 1.59, "H₂O, on average": 0.18}, "ωB97M-V_spin_on_the_centre": 1.0, "most_positive_proton": {"on": "O", "ωB97M-V_charge_e": 0.432, "B3LYP-D4_bond_length_Å": 0.971}, "ωB97M-V_levels_eV": {"highest filled": -9.406, "lowest empty": 0.148}, "ωB97M-V_dipole_D": 0.64, "ωB97M-V_SMD_solvation_energy_kJ_per_mol": -1853.2, "B3LYP-D4_zero_point_energy_kJ_per_mol": 493.0, "symmetry_number": 8, "searched": {"relaxations by the learned potential": 528, "constitutions ranked by DFT": 22, "forms that DFT began to relax": 13}, "other_forms": [{"form": "[Ce(H₂O)₉]³⁺", "spin": "doublet", "shape": "tricapped trigonal prismatic", "donors": {"H₂O": 9}, "free_energy_above_it_with_no_outer_waters_kJ_per_mol": {"ωB97M-V": -2.5, "PBE0-D3(BJ)": 3.0, "r²SCAN-D4": -5.6, "LC-ωPBE-D3(BJ)": 4.5}}, {"form": "[Ce(H₂O)₇]³⁺", "spin": "doublet", "shape": "capped octahedral", "donors": {"H₂O": 7}, "free_energy_above_it_with_no_outer_waters_kJ_per_mol": {"ωB97M-V": 10.2, "PBE0-D3(BJ)": 6.1, "r²SCAN-D4": 14.4, "LC-ωPBE-D3(BJ)": 4.2}}], "forms_compared_with_outer_waters": {"about": "Each is from its own search, and as DFT left it. ", "forms": [{"form": "[Ce(H₂O)₈]³⁺", "spin": "doublet", "shape": "square antiprismatic", "donors": {"H₂O": 8}}, {"form": "[Ce(H₂O)₉]³⁺", "spin": "doublet", "shape": "capped square antiprismatic", "donors": {"H₂O": 9}}]}, "its_clusters_with_outer_waters": [{"hydrogen_bonds_given_to_the_outer_waters": 15, "hydrogen_bonds_taken_from_them": 6, "ωB97M-V_charge_on_them_e": 0.63, "B3LYP-D4_bonds_to_the_centre_Å": {"H₂O": [2.527, 2.54, 2.597, 2.598, 2.6, 2.601, 2.615, 2.618]}, "ωB97M-V_chemical_potential_less_that_with_no_outer_waters_kJ_per_mol": -4.1}, {"hydrogen_bonds_given_to_the_outer_waters": 15, "hydrogen_bonds_taken_from_them": 2, "ωB97M-V_charge_on_them_e": 0.85, "B3LYP-D4_bonds_to_the_centre_Å": {"H₂O": [2.527, 2.531, 2.538, 2.554, 2.568, 2.568, 2.625, 2.665]}, "ωB97M-V_chemical_potential_less_that_with_no_outer_waters_kJ_per_mol": -20.2}]}, {"species": "Cl⁻", "spin": "singlet", "ωB97M-V_most_negative_donor's_charge_e": -1.0, "ωB97M-V_levels_eV": {"highest filled": -8.9, "lowest empty": 2.17}, "ωB97M-V_dipole_D": 0.0, "ωB97M-V_SMD_solvation_energy_kJ_per_mol": -269.7, "B3LYP-D4_zero_point_energy_kJ_per_mol": 0.0, "symmetry_number": 1, "its_clusters_with_outer_waters": [{"hydrogen_bonds_given_to_the_outer_waters": 0, "hydrogen_bonds_taken_from_them": 4, "ωB97M-V_charge_on_them_e": -0.25, "ωB97M-V_chemical_potential_less_that_with_no_outer_waters_kJ_per_mol": -32.2}, {"hydrogen_bonds_given_to_the_outer_waters": 0, "hydrogen_bonds_taken_from_them": 4, "ωB97M-V_charge_on_them_e": -0.27, "ωB97M-V_chemical_potential_less_that_with_no_outer_waters_kJ_per_mol": -30.5}, {"hydrogen_bonds_given_to_the_outer_waters": 0, "hydrogen_bonds_taken_from_them": 4, "ωB97M-V_charge_on_them_e": -0.26, "ωB97M-V_chemical_potential_less_that_with_no_outer_waters_kJ_per_mol": -31.9}]}, {"species": "[CeCl(H₂O)₇]²⁺", "spin": "doublet", "spins_tried": ["doublet"], "ωB97M-V_⟨S²⟩": 0.75, "coordination_number": 8, "shape": "dodecahedral", "bonds_to_the_centre": [{"donor": "Cl", "B3LYP-D4_lengths_Å": [2.807], "ωB97M-V_bond_orders": [0.62]}, {"donor": "H₂O", "B3LYP-D4_lengths_Å": [2.549, 2.552, 2.582, 2.583, 2.588, 2.589, 2.598], "ωB97M-V_bond_orders": [0.32, 0.32, 0.3, 0.3, 0.3, 0.3, 0.29]}], "ωB97M-V_charges_e": {"Ce": 1.43, "Cl": -0.62, "H₂O, on average": 0.17}, "ωB97M-V_spin_on_the_centre": 1.01, "most_positive_proton": {"on": "O", "ωB97M-V_charge_e": 0.432, "B3LYP-D4_bond_length_Å": 0.971}, "ωB97M-V_levels_eV": {"highest filled": -9.265, "lowest empty": 0.202}, "ωB97M-V_dipole_D": 20.99, "ωB97M-V_SMD_solvation_energy_kJ_per_mol": -1028.5, "B3LYP-D4_zero_point_energy_kJ_per_mol": 434.4, "symmetry_number": 1, "searched": {"relaxations by the learned potential": 528, "constitutions ranked by DFT": 18, "forms that DFT began to relax": 16}, "other_forms": [{"form": "[CeCl(H₂O)₈]²⁺", "spin": "doublet", "shape": "capped square antiprismatic", "donors": {"Cl": 1, "H₂O": 8}, "free_energy_above_it_with_no_outer_waters_kJ_per_mol": {"ωB97M-V": -3.2, "PBE0-D3(BJ)": 0.0, "r²SCAN-D4": -2.6, "LC-ωPBE-D3(BJ)": 3.0}}, {"form": "[CeCl(H₂O)₆]²⁺", "spin": "doublet", "shape": "capped trigonal prismatic", "donors": {"Cl": 1, "H₂O": 6}, "free_energy_above_it_with_no_outer_waters_kJ_per_mol": {"ωB97M-V": 10.6, "PBE0-D3(BJ)": 5.6, "r²SCAN-D4": 12.3, "LC-ωPBE-D3(BJ)": 5.0}}], "B3LYP-D4_harmonic_wavenumbers_cm⁻¹": "36 45 60 65 69 76 81 86 86 92 96 99 104 109 117 118 122 132 136 155 191 202 221 224 226 238 241 251 263 277 281 286 290 294 294 401 404 413 418 420 425 432 1555 1558 1560 1563 1566 1568 1569 3750 3752 3754 3755 3755 3756 3757 3830 3834 3834 3835 3835 3835 3837", "B3LYP-D4_atoms_Å": "Ce 0.000 0.000 0.000; Cl -1.342 0.936 2.281; O 1.708 1.404 1.337; O 2.237 0.060 -1.320; O -1.579 -1.916 0.734; O -2.257 0.423 -1.195; O -0.122 -1.744 -1.901; O 0.041 2.306 -1.093; O 1.450 -1.695 1.234; H 0.867 2.811 -1.023; H -1.877 -1.853 1.656; H 2.181 0.466 -2.200; H -0.847 -2.386 -1.847; H 2.639 1.136 1.288; H -2.824 -0.362 -1.268; H 1.297 -2.640 1.077; H 0.680 -2.271 -2.049; H 2.413 -1.576 1.208; H 2.671 -0.797 -1.462; H -2.203 0.784 -2.095; H 1.507 1.500 2.282; H -0.251 2.403 -2.013; H -1.252 -2.824 0.626", "forms_compared_with_outer_waters": {"about": "Each is from its own search, and as DFT left it. Their free energies are by ωB97M-V and the learned potential's vibrations, and are unsure by about 10 kJ/mol. ", "forms": [{"form": "[CeCl(H₂O)₇]²⁺", "spin": "doublet", "shape": "square antiprismatic", "donors": {"Cl": 1, "H₂O": 7}, "free_energy_kJ_per_mol": 0}, {"form": "[CeCl(H₂O)₆]²⁺", "spin": "doublet", "shape": "pentagonal bipyramidal", "donors": {"Cl": 1, "H₂O": 6}, "free_energy_kJ_per_mol": 12}]}, "its_clusters_with_outer_waters": [{"hydrogen_bonds_given_to_the_outer_waters": 13, "hydrogen_bonds_taken_from_them": 6, "ωB97M-V_charge_on_them_e": 0.54, "B3LYP-D4_bonds_to_the_centre_Å": {"Cl": [2.996], "H₂O": [2.502, 2.548, 2.55, 2.551, 2.595, 2.632, 2.653]}, "ωB97M-V_chemical_potential_less_that_with_no_outer_waters_kJ_per_mol": -11.4}], "the_first_cluster's_B3LYP-D4_atoms_Å": "Ce 0.000 0.000 0.000; Cl -1.584 1.556 2.012; O 1.720 1.717 1.010; O 1.881 0.132 -1.644; O -1.197 -1.937 1.360; O -2.265 -0.133 -1.158; O -0.123 -2.048 -1.515; O -0.506 2.112 -1.336; O 1.770 -1.260 1.419; H 0.081 2.879 -1.141; H -1.327 -1.713 2.311; H 2.294 1.000 -1.906; H -0.948 -2.552 -1.391; H 2.614 1.351 0.921; H -2.739 -0.985 -1.031; H 1.511 -2.210 1.464; H 0.621 -2.696 -1.461; H 1.728 -0.939 2.363; H 2.627 -0.450 -1.369; H -2.888 0.609 -1.022; H 1.608 1.937 1.975; H -1.429 2.424 -1.221; H -0.567 -2.693 1.355; O 3.668 -1.613 -0.498; H 4.617 -1.498 -0.342; H 3.211 -1.431 0.357; O 1.453 3.882 -0.619; H 1.620 3.248 0.119; H 1.400 4.765 -0.226; O -1.332 -0.944 3.915; H -1.979 -1.162 4.604; H -1.594 -0.064 3.567; O 3.090 2.441 -2.344; H 2.610 3.108 -1.808; H 3.949 2.310 -1.882; O 5.463 1.828 -1.017; H 5.375 1.923 -0.056; H 6.228 2.381 -1.245; O 2.035 -3.700 -1.191; H 2.779 -3.068 -1.041; H 2.345 -4.350 -1.838; O -3.194 2.422 -0.613; H -3.020 2.416 0.348; H -3.929 3.038 -0.753; O 1.456 -0.462 3.979; H 1.433 0.520 3.947; H 0.514 -0.712 4.095; O 1.982 4.574 4.737; H 1.733 5.378 4.253; H 1.634 4.712 5.632; O 0.810 -3.836 1.239; H 1.059 -4.552 1.842; H 1.260 -4.014 0.380; O 1.129 2.264 3.555; H 1.389 3.115 3.986; H 0.172 2.318 3.366; O -2.825 -2.745 -0.660; H -2.452 -2.601 0.240; H -3.606 -3.308 -0.554"}], "run_times": ["a search by a learned potential (OrbMol-v2, with a cheap continuum), with single points by B3LYP-D4 in C-PCM water in PySCF, 3 runs (3 to 31 atoms): 18 to 640 s each on 8 vCPUs (AMD EPYC, Intel Xeon).", "relaxation of the likeliest forms by B3LYP-D4 in C-PCM water, in PySCF, 7 runs (20 to 31 atoms): 551 to 1,994 s each on 16 vCPUs (AMD EPYC, Intel Xeon).", "a search by a learned potential (OrbMol-v2, with a cheap continuum), with single points and forces by B3LYP-D4 in C-PCM water in PySCF, 2 runs (26 to 31 atoms): 680 to 789 s each on 8 vCPUs (AMD EPYC).", "a search by a learned potential (OrbMol-v2, with a cheap continuum and a closed-shell stand-in for the centre), with single points by B3LYP-D4 in C-PCM water in PySCF (28 atoms): 506 s on 8 vCPUs (AMD EPYC).", "a search by a learned potential (OrbMol-v2, with a cheap continuum and a closed-shell stand-in for the centre), with single points and forces by B3LYP-D4 in C-PCM water in PySCF, 2 runs (26 to 28 atoms): 692 to 740 s each on 8 vCPUs (AMD EPYC).", "relaxation of the likeliest forms by B3LYP-D4 in C-PCM water, in PySCF (19 atoms): 372 s on 8 vCPUs (AMD EPYC).", "relaxation of the likeliest forms by B3LYP-D4 in C-PCM water, in PySCF (3 atoms): 17 s on 4 vCPUs (AMD EPYC).", "vibrations by B3LYP-D4 in C-PCM water, in PySCF (3 atoms): 5 s on 4 vCPUs (AMD EPYC).", "def2-TZVPD single points in PySCF, in four functionals in SMD water, and in ωB97M-V also in C-PCM and a vacuum, 11 runs (1 to 26 atoms): 9 to 1,985 s each on 4 vCPUs (AMD EPYC, Intel Xeon).", "def2-TZVPD single points in PySCF, in four functionals in SMD water, and in ωB97M-V also in C-PCM and a vacuum, 3 runs (28 atoms): 748 to 1,331 s each on 8 vCPUs (AMD EPYC, Intel Xeon).", "vibrations by B3LYP-D4 in C-PCM water, in PySCF, 3 runs (26 to 28 atoms): 794 to 1,226 s each on 32 vCPUs (AMD EPYC, Intel Xeon).", "vibrations by B3LYP-D4 in C-PCM water, in PySCF, 5 runs (20 to 25 atoms): 606 to 1,107 s each on 16 vCPUs (AMD EPYC, Intel Xeon).", "a search of outer waters by a learned potential (OrbMol-v2, with a cheap continuum), 9 runs (37 to 64 atoms): 419 to 1,706 s each on 32 vCPUs (AMD EPYC, Intel Xeon).", "relaxation with outer waters by B3LYP-D4 in C-PCM water, in PySCF, 12 runs (59 to 64 atoms): 1,302 to 3,993 s each on 32 vCPUs (AMD EPYC, Intel Xeon).", "a search of outer waters by a learned potential (OrbMol-v2, with a cheap continuum), with a closed-shell stand-in for the centre, 6 runs (59 to 64 atoms): 1,437 to 2,475 s each on 32 vCPUs (AMD EPYC).", "def2-TZVPD single points in PySCF, in three functionals in SMD water, 6 runs (59 to 64 atoms): 1,321 to 1,954 s each on 32 vCPUs (AMD EPYC, Intel Xeon).", "vibrations with outer waters by B3LYP-D4 in C-PCM water, in PySCF, 18 runs (37 to 61 atoms): 642 to 4,021 s each on 32 vCPUs (AMD EPYC, Intel Xeon).", "single point by B3LYP-D4 in C-PCM water, in PySCF (1 atoms): 11 s on 4 vCPUs (AMD EPYC).", "relaxation with outer waters by B3LYP-D4 in C-PCM water, in PySCF, 3 runs (37 atoms): 310 to 744 s each on 16 vCPUs (AMD EPYC, Intel Xeon).", "def2-TZVPD single points in PySCF, in three functionals in SMD water, 3 runs (37 atoms): 535 to 639 s each on 8 vCPUs (AMD EPYC, Intel Xeon).", "a search by a learned potential (OrbMol-v2, with a cheap continuum and a closed-shell stand-in for the centre), with single points by B3LYP-D4 in C-PCM water in PySCF (29 atoms): 328 s on 32 vCPUs (AMD EPYC)."]}